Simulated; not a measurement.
{"film": "amorphous In–Ga–Sn oxide (In:Ga:Sn = 1:1:1)", "defect": "an oxygen vacancy", "series": "Oxygen vacancies in amorphous In–Ga–Sn oxide (In:Ga:Sn = 1:1:1), from site to site", "method": "Plane-wave PAW DFT in our DFT code, at the one k-point (¼, ¼, ¼) and at the film's own fixed lattice. r²SCAN found the structures, with the middle of a smooth cutoff at 330 eV in the searches and then at 540 eV. HSE06, DD-PBE0 and HISS are single points at those structures, at 510 eV. DD-PBE0 has 1/ε∞ = 0.269 of exact exchange, by the film's calculated ε∞, and HISS is a double range-separated hybrid. An even number of electrons was relaxed without spin, and then tested for a lower magnetic state in r²SCAN, but in the hybrids only at saddles with a narrow gap. \"HSE06, relaxed\" is no single point, but has each structure converged again in HSE06. At each charge DFT relaxed starting structures about the site, and for a full shell that stayed there a learned potential proposed more. The lowest form at the site was taken, which needn't be the lowest in the cell. Where hops were searched, it then settled, step by step, into any lower minimum that it reaches with its electrons kept, either over less than 0.2 eV or, if that minimum is no hop away, by a way no higher than its lowest hop. Values are for the settled form unless they say otherwise. A vacancy lies at that O site of the perfect film which is left over when all O are matched to those by the least movement, so it can move while trapped electrons stay on some of the same metals. An ionised one often settles at another site, and its main level then includes that move. Annealing, which wasn't done, would let an ionised one find lower sites and the glass close up further about it, and so raise its levels. Where no other start held two electrons, some moved metals or an O by 1 to 3 Å to make room for them, and how fast such a form arises is unknown. A formation energy has the Fermi level at the conduction edge, counts O from ½O₂ and H from ½H₂ at rest, and has Kumagai and Oba's correction for a charge's images. A level (q/q′) is the Fermi level at which those charges tie. Levels are counted from the same method's conduction edge in the perfect cell, with its atoms at rest, so a negative one is in the gap and a positive one in the band. That edge is at Γ, from a 2×2×2 mesh. Electrons that spread over more than a quarter of the atoms are the band's, and give no value. Atoms' shares and charges, lengths and harmonic wavenumbers are r²SCAN's. A free energy adds the ideal gas and three modes for each atom that comes or goes, and no other change in the film's vibrations or edges. To see whether the glass itself had relaxed, each full shell's form was undone, with any missing O put back in the best of up to 25 holes. A form one hop away wasn't, and may include such a gain. It's the end of one of the lowest few hops, and others may end lower. A metal counts as bonded to O and to H within 2.65 and 2.45 Å for In, 2.35 and 2.2 Å for Ga and 2.6 and 2.35 Å for Sn. A bond to O is broken or made if it passes that by 0.15 Å on both sides. Coordinates are in Å from the O, the vacant site, the H or the middle of two H.", "film's_making": "The film is modelled by 6 cubic and periodic cells of 152 atoms, with no surface and no hydrogen of their own. They're fully oxidised (In at +3, Ga at +3, Sn at +4), so no cation dopes them, and they have no carriers. A learned potential cooled each from a melt, at 30 K/ps from 1,900 to 700 K, at no pressure. Its cations began mixed at random, and cells so small can't show whether they would separate. r²SCAN relaxed the cells to zero pressure, though a cube keeps a shear stress, mostly of 1 to 2 GPa, and aged them: it put a vacancy (neutral, and +2) or a proton at each O, or a hydride beside each metal atom, relaxed, undid that and relaxed again, and kept forms that were over 0.04 eV lower with no O–O or metal–metal bond. A wider search can still find lower ones. A sputtered or ALD film isn't made so, and its structure may differ.", "known_errors": "A random sample of defects was repeated, across some tens of amorphous oxides of In or Sn with various other cations. At the same structures, 34 r²SCAN levels differed in VASP by 0.03 eV, and 70 formation energies by 0.05 (root mean squares; 2 and 4% of the gap). From each method's conduction edge, 136 levels lay on average 0.53 eV higher in r²SCAN than in the RPA with G₀W₀'s edge, and 0.38 higher in HSE06 (20 and 14% of G₀W₀'s gap). DD-PBE0's and HISS's differed from the RPA's by 2 and 4% of it (root mean squares), though their gaps are 19 and 23% wider. None of those was a one-electron level, or that of a hydroxyl's own search. The following tests are of the same methods in amorphous In–Ga–Zn oxides, and not in this film. At 34 sites r²SCAN's search was repeated with twice the effort and another seed. Of their 60 forms, 49 kept their energy within 0.05 eV. Seven came out lower, by up to 0.4 eV (about 30% of r²SCAN's gap), and four higher, by up to 0.75. Forms in five compositions were relaxed again in cells eight times as large, in r²SCAN at the lower cutoff and with no new search. Some bare vacancies then gave their electrons to the band, and fell by 0.4 to 1.5 eV (30% of r²SCAN's gap or more), so the small cell can hold forms that a film wouldn't. They were all three neutral ones whose filled level lay within 0.3 eV of the conduction edge, three of 13 from there to 0.7, and seven of nine at +1 within 0.6, but none of 13 deeper forms. With electrons kept at the defect, 39 levels moved by 0.05 eV (root mean square; 4% of that gap), and 81 formation energies by 0.06, but 20 others, in which more than five atoms move over 0.5 Å, by 0.18 (15%). Where the ionised vacancy barely stays at its site, how far it settles depends on the search. ", "lab_check": "Nothing that this method gives for defects in this film has been checked against measurements. Against six measured amorphous oxides with Sn or Mg, HSE06's gaps were on average 31% too narrow, and HISS's and DD-PBE0's 12 and 15% off (root mean squares). What follows is of the same method in oxides of In, Ga and Zn alone. We found no measured thermodynamic level or formation energy of this defect in an amorphous film, so those and their trends with composition are unchecked. In crystalline ZnO, each method makes the vacancy deep, with no stable +1 charge, as is observed. Its filled level's depth there was 32% (1.0 eV) less than its absorption peak's energy in HSE06, which misses our bar of 0.8 eV, and 9 to 11% less in DD-PBE0 and HISS. With no bar set, 53 neutral vacancies' filled levels in amorphous InGaZnO₄ were compared with the mean optical depths of states in two sorts of transistor, which were put down to vacancies only by comparison with DFT. On average HSE06's were 17 and 31% too shallow, DD-PBE0's 36 and 13% too deep, and HISS's within 15%. HSE06's gap of amorphous InGaZnO₄ is 21% under measured ones, and DD-PBE0's and HISS's are 8 to 9% over.", "cell": {"atoms": "In19 Ga19 Sn19 O95", "side_Å": 12.55, "film's_density_g/cm³": 6.24}, "site": "cell 2, site 86 (In2Sn), an O that was chosen at random, apart from its cell's others, but its defect then led to a lower form of the cell, in which it needn't be a typical one", "that_O_in_the_perfect_film": {"its_metals_(and_how_many_O_each_has)": "Sn at 1.99 Å (6 O), In at 2.08 Å (4 O), In at 2.18 Å (6 O)", "Bader_charge_e": -1.26, "electron's_potential_energy_over_the_mean_at_O_eV": 0.12, "atoms_within_3.5_Å_xyz": "O 0.00 0.00 0.00; Sn 0.33 0.58 -1.87; In -0.88 -1.85 0.38; In -0.63 1.67 1.25; O -1.92 -0.47 1.58; O 1.10 -1.40 -1.96; O 2.28 0.91 -1.29; O -0.15 2.47 -1.29; O 0.84 0.79 2.73; O -1.60 0.62 -2.62; O -2.66 1.76 0.41; Sn 2.96 -1.02 -0.99; O 0.63 -3.03 1.24"}, "cell's_gap_eV": {"r²SCAN": 1.53, "HSE06": 2.54, "DD-PBE0": 3.42, "HISS": 3.51, "HSE06, relaxed": 2.57}, "calculated_static_permittivity_in_the_correction": 13.7, "charges": [{"charge": "+2", "starting_structures": "28", "has_settled_at_another_O_site": {"its_metals_(and_how_many_O_each_has)": "Ga at 1.84 Å (4 O), Ga at 2.07 Å (5 O), In at 2.10 Å (4 O), In at 2.52 Å (6 O)", "Bader_charge_e": -1.3, "electron's_potential_energy_over_the_mean_at_O_eV": 0.02}, "from_the_chosen_site_Å": 2.53, "film's_change": {"furthest_move": "O by 2.17 Å", "move_over_0.5_Å": "4 O, 1 In, 1 Sn and 2 Ga", "bonds_broken": "2 In–O, 4 Ga–O and 1 Sn–O", "bonds_made": "3 In–O, 3 Ga–O and 2 Sn–O"}, "atoms_within_3.5_Å_xyz": "O -1.54 -0.21 0.97; O 1.52 0.26 -1.51; Ga -0.25 -0.67 2.26; Ga -2.02 1.24 -0.19; O -0.73 2.05 -1.19; In 1.30 2.17 -0.36; O 0.39 2.37 1.61; O 0.62 -2.24 1.76; In 1.65 -1.87 -1.84; O 2.69 1.22 1.11; O 1.07 0.13 3.23", "formation_energy_eV": {"r²SCAN": 1.04, "HSE06": 1.25, "DD-PBE0": 2.04, "HISS": 2.33, "HSE06, relaxed": 1.38}, "of_which_the_images'_correction_in_r²SCAN_eV": 0.19, "formation_energy_at_the_chosen_site,_before_it_settles_eV": {"r²SCAN": 1.29, "HSE06": 1.43, "DD-PBE0": 2.22, "HISS": 2.42, "HSE06, relaxed": 1.52}}, {"charge": "+1", "starting_structures": "4, of which 4 gave electrons to the conduction band", "no_form": "r²SCAN found none here, and the hybrids weren't tried."}, {"charge": "0", "starting_structures": "33, of which 13 gave electrons to the conduction band", "trapped_electrons": {"of_the_highest_filled_level": "Sn with 5 O has 19% (and gains 0.71 e), In with 4 O has 13% (and gains 0.36 e)", "closest_of_those_metals": "Sn–In at 2.93 Å, against 3.53 in the perfect film"}, "film's_change": {"furthest_move": "O by 0.86 Å", "move_over_0.5_Å": "2 O", "bonds_broken": "1 Ga–O"}, "atoms_within_3.5_Å_xyz": "Sn 0.08 0.37 -1.71; O -1.09 -0.42 1.45; In -0.66 -1.90 -0.01; In -0.65 1.77 1.32; O 2.02 0.74 -0.94; O -0.24 2.33 -1.08; O 1.13 -1.62 -1.86; O 0.89 0.91 2.77; O -2.69 1.61 0.42; O -1.77 0.72 -2.67; Sn 2.97 -1.08 -0.98; O 0.75 -3.08 1.12", "trapped_electrons'_Kohn–Sham_level_eV": {"r²SCAN": -0.45, "HSE06": -0.96, "DD-PBE0": -1.74, "HISS": -1.42, "HSE06, relaxed": -1.17}, "formation_energy_eV": {"r²SCAN": 2.57, "HSE06": 2.34, "DD-PBE0": 2.39, "HISS": 2.75, "HSE06, relaxed": 2.34}}], "level_(+2/0)_from_the_conduction_edge_eV": {"r²SCAN": 0.77, "HSE06": 0.55, "DD-PBE0": 0.18, "HISS": 0.21, "HSE06, relaxed": 0.48}, "stable_charge_at_the_conduction_edge,_before_any_hop": {"r²SCAN": "+2", "HSE06": "+2", "DD-PBE0": "+2", "HISS": "+2", "HSE06, relaxed": "+2"}, "those_methods_agree_on_it": true, "levels_with_every_charge_at_the_chosen_site_eV": {"(+2/0)": {"r²SCAN": 0.64, "HSE06": 0.46, "DD-PBE0": 0.09, "HISS": 0.17, "HSE06, relaxed": 0.41}}, "repeats": [{"method": "Exact exchange with RPA correlation in our DFT code, on r²SCAN's orbitals, with a screening cutoff of 200 eV and at the same k-point and structures. The program warns of so coarse a mesh, but in one InGaZnO₄ cell a 2×2×2 one moved a level and two barriers by under 0.01 eV (about 1% of a barrier). The gap and the edge are G₀W₀'s, on r²SCAN, with a 2×2×2 mesh and a screening cutoff of 100 eV, and the images' correction is r²SCAN's.", "cell's_gap_eV": 2.82, "level_(+2/0)_from_the_conduction_edge_eV": 0.18}], "notes": ["Adding this defect and undoing it lowered the cell by 0.21 eV in r²SCAN, so the search began again from the lower cell, in which the chosen O may have moved, and all values are counted from that.", "At charge 0, r²SCAN's search found a way under 0.2 eV high on which it gives electrons to the conduction band."], "note_on_the_runs": "A run of rough relaxations has up to four, with the time of all and the steps of the longest.", "run_times": ["rough r²SCAN relaxations of a search, in our DFT code, 80 runs (151 to 152 atoms): 50 to 1,822 s each on 4 vCPUs (AMD EPYC, AMD EPYC 9755, Intel Xeon).", "relaxations with a learned potential, and not DFT, 4 runs (151 atoms): 6 to 10 s each on one shared H100.", "r²SCAN relaxation and single point, in our DFT code, 5 runs (151 to 152 atoms): 136 to 266 s each on 8 vCPUs (AMD EPYC, Intel Xeon).", "single points in HSE06, DD-PBE0, HISS, with the search for lower states, in our DFT code, 4 runs (151 to 152 atoms): 40 to 43 s each on one H100.", "HSE06 relaxation and single point, in our DFT code, 4 runs (151 to 152 atoms): 22 to 29 s each on one H100.", "the molecule O₂ in each method, in our DFT code (2 atoms): 188 s on 8 vCPUs (Intel Xeon).", "r²SCAN force constants by finite differences, in our DFT code (152 atoms): 149 s on 8 vCPUs (AMD EPYC).", "single point with r²SCAN, then GW, in our DFT code (152 atoms): 36 s on one H100.", "single point with r²SCAN, then the RPA, in our DFT code, 2 runs (151 atoms): 75 to 76 s each on one H100.", "single points in r²SCAN, HSE06, DD-PBE0, HISS, with the search for lower states, in our DFT code (152 atoms): 120 s on one H100.", "single points in HSE06, with the search for lower states, in our DFT code (152 atoms): 34 s on one H100."]}